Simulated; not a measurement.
{"formula": "Li2MnSiO4", "space_group": "Pmn2_1", "property": "phonon spectrum", "method": {"name": "harmonic phonons by finite displacements in r²SCAN+U", "program": "The DFT code for the forces and phonopy 4.13 for the interpolation, with our own scripts for the force constants and sums", "known_error": "In our tests of r²SCAN on magnetic insulators, mostly with a U, the highest optical frequency at Γ, without any longitudinal shift, was typically 1% from the measured one and at worst 35% (17 crystals), and the entropy, which lacks the spins' part, up to 22% too low (4)."}, "notes": ["The force constants are from frozen waves at 8 distinct wavevectors, on a superlattice that is at least 9 Å across.", "Its magnetic state has less symmetry than its space group, as has any distortion that comes with it, which can split modes, and where it makes two kinds of one named point, the softer is listed.", "The LO–TO splitting is from Born charges and ε∞ found by perturbation theory with PBEsol+U, on the crystal as relaxed in PBEsol+U, with a U of 3.9 eV on Mn, so the longitudinal modes and the highest frequency are less sure than the rest.", "The optical frequencies at Γ are without the shift of the longitudinal modes.", "On a superlattice under 10 Å across the displacements may be off by 5% or more, since it has few of the long waves on which they rest.", "The sums over the modes are given whether or not the crystal survives to each temperature, and leave out anharmonicity, thermal expansion and the spins' part.", "An instability between the calculated wavevectors could be missed, as could a weak one to a uniform strain.", "The Debye temperature is that of a Debye spectrum with the same mean frequency, and can lie far from the usual one, which rests on the sound waves.", "The dispersion's lines are in the reciprocal axes of the conventional cell, and run from Γ up to the wave that doubles the primitive cell. A point with * is interpolated, which is least sure for the lowest branches, and can make a real mode imaginary. At ζ = 0 the longitudinal modes have their shift for that direction. On a superlattice under 10 Å across, a low mode with * can be off by half or more, as one was in our test of HfVGe. The moments make some equivalent directions unlike. Each line is only one of those, and its indices don't say which.", "Wavevectors q are in the reciprocal axes of the conventional cell.", "The remaining notes are on the crystal's structure and ground state.", "In our tests on oxides of divalent Mn or Ni, the gap in r²SCAN with a U was mostly too narrow, by up to 1.8 eV.", "r²SCAN+U can choose the wrong magnetic order, or give one to a crystal that really has none."], "structure": {"cell": {"a": 6.312, "b": 5.343, "c": 4.968}, "sites": [["Li", "4b", 0.2492, 0.1691, 0], ["Mn", "2a", 0, 0.3297, 0.4971], ["Si", "2a", 0, 0.6793, 0.0071], ["O", "2a", 0, 0.3839, 0.913], ["O", "2a", 0, 0.6875, 0.3365], ["O", "4b", 0.2118, 0.8212, 0.8932]], "relaxed_in": "r²SCAN+U (U = 1.7 eV on Mn)", "starting_structure": "a measured one from the Crystallography Open Database"}, "values": {"has_imaginary_modes": false, "highest_frequency_cm-1": 990, "optical_frequencies_at_gamma_cm-1": [112, 135, 151, 193, 201, 201, 202, 234, 253, 268, 303, 329, 341, 352, 368, 391, 401, 406, 412, 414, 425, 429, 435, 442, 451, 456, 458, 480, 487, 490, 511, 514, 517, 530, 544, 573, 586, 820, 831, 868, 883, 884, 886, 911, 923], "highest_longitudinal_frequency_at_gamma_cm-1": 990, "frequencies_at_zone_boundary_cm-1": {"q = (0, 1/2, 0)": [83, 87, 103, 118, 119, 154, 179, 197, 198, 217, 228, 257, 261, 264, 336, 357, 368, 374, 386, 397, 398, 402, 413, 413, 426, 433, 440, 443, 458, 469, 472, 485, 509, 510, 526, 531, 541, 556, 575, 643, 828, 835, 872, 887, 887, 901, 906, 972], "q = (1/2, 1/2, 0)": [98, 98, 118, 118, 167, 167, 195, 195, 228, 228, 249, 249, 269, 269, 336, 336, 365, 365, 382, 382, 405, 405, 419, 419, 426, 426, 441, 441, 453, 453, 482, 482, 499, 499, 529, 529, 559, 559, 594, 594, 833, 833, 874, 874, 889, 889, 962, 962], "q = (1/2, 0, 0)": [99, 99, 102, 102, 174, 174, 187, 187, 224, 224, 249, 249, 268, 268, 350, 350, 362, 362, 375, 375, 396, 396, 427, 427, 431, 431, 453, 453, 460, 460, 490, 490, 491, 491, 532, 532, 556, 556, 585, 585, 826, 826, 874, 874, 887, 887, 976, 976], "q = (0, 0, 1/2)": [101, 101, 102, 102, 124, 124, 190, 190, 192, 192, 228, 228, 255, 255, 329, 329, 353, 353, 402, 402, 409, 409, 411, 411, 456, 456, 457, 457, 465, 465, 482, 482, 497, 497, 543, 543, 566, 566, 585, 585, 832, 832, 885, 885, 896, 896, 949, 949], "q = (1/2, 0, 1/2)": [106, 106, 117, 117, 169, 169, 186, 186, 199, 199, 235, 235, 274, 274, 329, 329, 352, 352, 375, 375, 401, 401, 415, 415, 435, 435, 462, 462, 467, 467, 493, 493, 506, 506, 541, 541, 558, 558, 586, 586, 830, 830, 879, 879, 899, 899, 961, 961], "q = (1/2, 1/2, 1/2)": [110, 110, 123, 123, 180, 180, 203, 204, 216, 216, 231, 231, 252, 252, 311, 311, 364, 364, 368, 368, 406, 406, 414, 414, 429, 429, 458, 458, 465, 466, 472, 472, 502, 502, 550, 550, 567, 568, 591, 591, 839, 839, 897, 897, 914, 914, 928, 928], "q = (0, 1/2, 1/2)": [112, 112, 115, 115, 139, 139, 188, 188, 212, 212, 226, 226, 265, 265, 311, 311, 323, 323, 394, 394, 411, 411, 425, 425, 436, 436, 453, 453, 457, 457, 472, 472, 530, 530, 548, 548, 558, 558, 599, 599, 837, 837, 896, 896, 905, 905, 928, 928]}, "dispersion_cm-1": {"(ζ, 0, 0)": {"ζ = 0": [0, 0, 0, 112, 135, 151, 193, 201, 202, 210, 234, 253, 268, 303, 329, 341, 352, 370, 391, 402, 406, 412, 425, 429, 435, 442, 448, 451, 456, 458, 480, 490, 496, 514, 517, 530, 544, 566, 573, 586, 820, 831, 868, 884, 886, 911, 923, 990], "ζ = 1/4*": [52, 53, 100, 130, 135, 161, 183, 195, 217, 223, 243, 248, 252, 296, 340, 346, 352, 368, 389, 391, 396, 404, 425, 428, 435, 437, 448, 452, 458, 459, 486, 490, 493, 502, 522, 534, 546, 565, 578, 586, 822, 829, 869, 881, 886, 896, 949, 988], "ζ = 1/2": [99, 99, 102, 102, 174, 174, 187, 187, 224, 224, 249, 249, 268, 268, 350, 350, 362, 362, 375, 375, 396, 396, 427, 427, 431, 431, 453, 453, 460, 460, 490, 490, 491, 491, 532, 532, 556, 556, 585, 585, 826, 826, 874, 874, 887, 887, 976, 976]}, "(0, ζ, 0)": {"ζ = 0": [0, 0, 0, 112, 135, 151, 193, 201, 201, 209, 234, 257, 268, 303, 329, 345, 352, 368, 391, 401, 406, 412, 414, 425, 429, 440, 442, 451, 456, 458, 480, 487, 511, 514, 517, 522, 544, 567, 586, 616, 820, 833, 868, 883, 886, 897, 911, 976], "ζ = 1/4*": [52, 58, 89, 111, 135, 153, 185, 192, 202, 210, 240, 243, 259, 289, 342, 344, 364, 368, 394, 400, 403, 407, 410, 423, 426, 434, 441, 445, 458, 461, 483, 486, 500, 518, 520, 526, 550, 553, 579, 633, 825, 834, 870, 885, 887, 899, 909, 974], "ζ = 1/2": [83, 87, 103, 118, 119, 154, 179, 197, 198, 217, 228, 257, 261, 264, 336, 357, 368, 374, 386, 397, 398, 402, 413, 413, 426, 433, 440, 443, 458, 469, 472, 485, 509, 510, 526, 531, 541, 556, 575, 643, 828, 835, 872, 887, 887, 901, 906, 972]}, "(0, 0, ζ)": {"ζ = 0": [0, 0, 0, 112, 135, 151, 193, 201, 202, 202, 253, 255, 268, 303, 329, 341, 352, 368, 391, 401, 406, 414, 425, 426, 429, 435, 451, 453, 458, 478, 487, 490, 493, 511, 514, 530, 544, 566, 573, 591, 820, 831, 875, 883, 884, 911, 923, 970], "ζ = 1/4*": [56, 64, 110, 110, 131, 133, 188, 193, 195, 197, 234, 234, 264, 272, 341, 343, 346, 360, 395, 402, 404, 414, 416, 424, 444, 448, 450, 453, 458, 471, 481, 491, 500, 502, 524, 544, 546, 573, 577, 589, 825, 833, 877, 886, 890, 907, 927, 965], "ζ = 1/2": [101, 101, 102, 102, 124, 124, 190, 190, 192, 192, 228, 228, 255, 255, 329, 329, 353, 353, 402, 402, 409, 409, 411, 411, 456, 456, 457, 457, 465, 465, 482, 482, 497, 497, 543, 543, 566, 566, 585, 585, 832, 832, 885, 885, 896, 896, 949, 949]}}, "density_of_states": {"bin_width_cm-1": 50, "percent_of_modes": [0, 3, 7, 7, 8, 4, 5, 8, 14, 12, 8, 7, 1, 0, 0, 0, 4, 6, 4, 2]}, "mean_frequency_cm-1": 448, "mean_frequency_by_element_cm-1": {"Li": 435, "Mn": 198, "Si": 580, "O": 483}, "debye_temperature_of_the_mean_frequency_K": 859, "widest_gap_cm-1": 177, "branch_groups": [{"branches": 14, "range_cm-1": [0, 303], "kinetic_energy_percent": {"O": 45, "Mn": 35, "Si": 13}}, {"branches": 26, "range_cm-1": [311, 643], "kinetic_energy_percent": {"O": 48, "Li": 42}}, {"branches": 2, "range_cm-1": [820, 839], "kinetic_energy_percent": {"O": 96}}, {"branches": 6, "range_cm-1": [868, 990], "kinetic_energy_percent": {"O": 56, "Si": 44}}], "zero_point_energy_meV_per_atom": 83.2, "vibrational_free_energy_meV_per_atom": {"50 K": 83, "100 K": 82, "200 K": 76, "298 K": 64, "600 K": -6, "1000 K": -152}, "vibrational_entropy_J_per_K_mol_atoms": {"50 K": 0.7, "100 K": 2.9, "200 K": 8.9, "298 K": 14.9, "600 K": 28.8, "1000 K": 40.7}, "isochoric_heat_capacity_J_per_K_mol_atoms": {"50 K": 1.6, "100 K": 5.3, "200 K": 12.6, "298 K": 17.0, "600 K": 22.3, "1000 K": 23.9}, "isochoric_specific_heat_at_298_K_J_per_g_K": 0.847, "mean_on_site_force_constant_N_per_m": {"Li": 81, "Mn": 173, "Si": 722, "O": 278}, "rms_displacement_along_one_axis_at_298_K_Å": {"Li": 0.102, "Mn": 0.088, "Si": 0.069, "O": 0.085}, "rms_displacement_along_one_axis_at_0_K_Å": {"Li": 0.078, "Mn": 0.046, "Si": 0.042, "O": 0.056}, "rms_displacement_by_axis_at_298_K_Å": {"Li": {"a": 0.102, "b": 0.099, "c": 0.105}, "Mn": {"a": 0.077, "b": 0.094, "c": 0.092}, "Si": {"a": 0.065, "b": 0.071, "c": 0.071}, "O": {"a": 0.082, "b": 0.085, "c": 0.087}}}, "ground_state": {"method": "r²SCAN+U", "program": "dft", "energy_above_hull_meV_per_atom": 0, "magnetic_order": "antiferromagnetic"}, "notes_on_the_results": {"notes": ["The zone's boundary is listed only where a wave doubles the cell. The softest mode there has 50% of its kinetic energy on Mn, 30% on O and 15% on Si, and moves the atoms mostly along c. Mn moves furthest.", "The forces are those of its calculated antiferromagnetic order at 0 K."]}, "run_times": {"this_property": ["r²SCAN+U single point, 217 runs (spin-polarised): from 9 s (32 atoms, 32 k-points) to 39 s (64 atoms, 16 k-points) on 16 vCPUs, summing to 70 min.", "PBEsol+U single point (32 atoms, 32 k-points, spin-polarised): 21 s on 4 vCPUs (AMD EPYC).", "PBEsol+U single point (32 atoms, 5×5×5 k-mesh, spin-polarised): 21 s on 16 vCPUs (AMD EPYC).", "PBEsol+U relaxation (32 atoms, 32 k-points, spin-polarised, 6 steps): 16 s on 16 vCPUs (AMD EPYC).", "PBEsol+U single point with band energies, 2 runs (32 atoms, 5×5×5 k-mesh, spin-polarised): 23 s (bands at 16 k-points) and 45 s (bands at 73 k-points) on 16 vCPUs (AMD EPYC).", "PBEsol+U DFPT permittivity and Born charges with their ground state (32 atoms, 32 k-points, further k-points of its own for the field's response, spin-polarised): 41 s on 16 vCPUs (AMD EPYC).", "phonopy, phonon spectrum and thermal properties from given force constants (16 atoms): 5 s on 4 vCPUs (AMD EPYC).", "phonopy, phonon density of states from given force constants (16 atoms): 4 s on 4 vCPUs (AMD EPYC).", "phonopy, phonon dispersion from given force constants (16 atoms): 2 s on 4 vCPUs (AMD EPYC).", "Together these used 19 vCPU-hours."]}}